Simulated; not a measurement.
{"formula": "BiFePtO6", "space_group": "P-31c", "property": "relaxed structure and formation energy", "method": {"name": "r²SCAN+U (U = 2.5 eV on Fe)", "program": "dft", "known_error": "On oxides and halides with a U in our tests, it missed measured formation enthalpies by 0.03 eV per atom and volumes by 1% on average. Its competing phases and elements may have used any of our builds. Put on one zero, their energies agreed within 0.13 meV per atom in nine of ten, but about one magnetic run in fifty ended in another state."}, "notes": ["A learned potential took the relaxation's first steps, and DFT finished it. No distortion of lower symmetry was looked for, except any that an order of spins or orbitals brings, so the crystal may be unstable against one.", "The values with spin–orbit coupling rest on a further run, with no atom moved and the spins started along c. All the others leave it out. In our tests on four compounds of Pb, formation energies lay 0.12 eV per atom below measured enthalpies on average without the coupling, and 0.03 below with it.", "The hull is built from a list of measured and predicted phases of these elements, in the same method. Most of those were relaxed by a learned potential and then loosely by DFT, which in a few left the potential's cell as it was.", "The energies of the metals with a U, and of O₂, F₂ and Cl₂, each have a shift that is fitted to measured formation enthalpies.", "The formation energy is relative to rhombohedral Bi, Fe's fitted energy, fcc Pt and O₂'s fitted energy.", "Our list of phases has no other structure of this formula, so none was compared.", "r²SCAN+U can choose the wrong magnetic order, or give one to a crystal that really has none."], "caution": "Some of these results are doubtful; see the notes after them.", "values": {"formation_energy_eV_per_atom": -1.084, "energy_above_hull_meV_per_atom": 74, "band_gap_eV": 0.0, "states_at_fermi_level_per_eV_per_atom": 0.07, "unenhanced_sommerfeld_coefficient_mJ_per_K2_per_mol_of_atoms": 0.17, "density_g_per_cm3": 8.75, "volume_Å3_per_atom": 11.73, "magnetic_order": "antiferromagnetic", "kind_of_order_is_decided_in_this_method": true, "net_moment_μB_per_formula_unit": 0.0, "formation_energy_with_spin_orbit_eV_per_atom": -1.043, "band_gap_with_spin_orbit_eV": 0.0, "states_at_fermi_level_with_spin_orbit_per_eV_per_atom": 0.07, "dimensions_of_bonding": 3, "is_polar": false, "nearest_neighbours_Å": {"Fe–O": 1.99, "Pt–O": 1.99, "Bi–O": 2.18}, "neighbours": {"Bi": "6 O at 2.18 Å [BiO₆ octahedron]", "Fe": "6 O at 1.99 Å [FeO₆ octahedron, angles 84 to 93°]", "Pt": "6 O at 1.99 Å [PtO₆ octahedron, angles 83 to 93°]", "O": "1 Fe at 1.99 Å, 1 Pt at 1.99 Å and 1 Bi at 2.18 Å"}, "shortest_distances_of_other_pairs_Å": {"Fe–Pt": 2.97, "Bi–Fe": 3.76, "Bi–Pt": 3.76}, "lowest_mixture_of_other_formulas": [{"formula": "Bi3Pt3O11", "space_group": "Pn-3", "share_of_atoms": 0.63, "formation_energy_eV_per_atom": -1.087, "structure_is_from": "the Materials Project"}, {"formula": "Fe2O3", "space_group": "R-3c", "share_of_atoms": 0.278, "formation_energy_eV_per_atom": -1.703, "structure_is_from": "the Materials Project"}, {"formula": "O2", "share_of_atoms": 0.093}], "energy_above_that_mixture_meV_per_atom": 74}, "structure": {"cell": {"a": 5.145, "c": 9.208}, "sites": [["Bi", "2b", 0, 0, 0], ["Fe", "2c", "1/3", "2/3", 0.25], ["Pt", "2d", "2/3", "1/3", 0.25], ["O", "12i", -0.001, 0.3517, 0.6323]], "relaxed_in": "r²SCAN+U (U = 2.5 eV on Fe)", "before_relaxation": {"source": "a calculated one from the Alexandria database", "space_group": "P-31c", "cell": {"a": 5.244, "c": 9.498}, "sites": [["Bi", "2b", 0, 0, 0], ["Fe", "2c", "1/3", "2/3", 0.25], ["Pt", "2d", "2/3", "1/3", 0.25], ["O", "12i", 0.0016, 0.3598, 0.6353]]}}, "notes_on_the_results": {"notes": ["The states at the Fermi level are averaged over about 0.1 eV. Its bands overlap so little that this average may be what gives it most of them, so they and the Sommerfeld coefficient are only rough.", "Through its 6 O, Bi shares corners with 6 Fe and 6 Pt. Through its 6 O, Fe shares edges with 3 Pt, and corners with 6 Bi. Through its 6 O, Pt shares edges with 3 Fe, and corners with 6 Bi.", "Occupations of the d shells' natural orbitals, out of 1 for each spin, with U = 2.5 eV on Fe: Fe, majority 1.00, 0.99 × 2, 0.97 × 2 and minority 0.27 × 2, 0.10, 0.09 × 2.", "The electrons with a U may settle in several states, and this is the lowest that a search found in this cell.", "It has no gap, as the valence and conduction bands overlap, by at least 0.03 eV.", "With spin–orbit coupling any gap is at most 0.03 eV.", "The crystal comes out as a metal with its U, which suits insulators: a U favours moments, and an order of charges or orbitals that would open a gap can be missed."]}, "run_times": {"relaxation_and_ground_state": ["The learned potential PET-OMat, first guess at the structure, which DFT may not use (18 atoms): 11 s on 4 vCPUs (AMD EPYC).", "r²SCAN+U single point, 4 runs (18 atoms): from 17 s (48 k-points, spin-polarised) to 18 s (196 k-points, light settings) on 4 vCPUs (AMD EPYC), summing to 69 s.", "r²SCAN+U single point, 15 runs (spin-polarised): from 9 s (18 atoms, 196 k-points, light settings) to 72 s (36 atoms, 300 k-points) on 16 vCPUs (AMD EPYC), summing to 5.4 min.", "r²SCAN+U search for the lowest filling of the orbitals, 2 runs (12 k-points, spin-polarised, light settings): 15 s (36 atoms) and 26 s (18 atoms) on 4 vCPUs (AMD EPYC).", "r²SCAN+U relaxation, 2 runs (spin-polarised): 43 s (18 atoms, 196 k-points, 7 steps) and 77 s (36 atoms, 90 k-points, 5 steps) on 16 vCPUs.", "r²SCAN+U single point with band energies, 3 runs (36 atoms, 300 k-points, spin-polarised): from 74 s (bands at 38 k-points) to 3.2 min (bands at 174 k-points) on 16 vCPUs (AMD EPYC), summing to 5.9 min.", "r²SCAN+U single point with density of states (36 atoms, 54 k-points, 432-point k-mesh for the density of states, spin-polarised): 95 s on 16 vCPUs (AMD EPYC).", "r²SCAN+U+SOC single point with density of states (36 atoms, 54 k-points, 432-point k-mesh for the density of states): 27 min on 16 vCPUs (AMD EPYC).", "r²SCAN+U+SOC single point with band energies (36 atoms, 54 k-points, bands at 16 k-points): 8.5 min on 16 vCPUs (AMD EPYC).", "Together these used 14 vCPU-hours."]}}